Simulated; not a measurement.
{"formula": "Mg6Rh5", "space_group": "Immm", "property": "electric field gradients and quadrupole couplings", "method": {"name": "r²SCAN", "program": "dft", "known_error": "In our tests on 74 crystals, 83 quadrupole couplings of various elements lay typically 10% from the measured ones, and within 25% four times in five, though small ones can be far off."}, "notes": ["The gradients are for atoms at rest. Vzz is the tensor's principal value of largest size. A coupling is the size of eQVzz/h, for the isotope's tabulated quadrupole moment Q (Stone, IAEA, INDC(NDS)-0833, 2021). A site's number counts its element's sites in the structure's order."], "caution": "Some of these results are doubtful; see the notes after them.", "structure": {"cell": {"a": 4.36, "b": 6.197, "c": 13.034}, "sites": [["Mg", "4g", 0, 0.2549, 0], ["Mg", "8l", 0, 0.247, 0.3359], ["Rh", "2b", 0, 0.5, 0.5], ["Rh", "4i", 0, 0, 0.1643], ["Rh", "4j", 0.5, 0, 0.3293]], "relaxed_in": "r²SCAN", "starting_structure": "a calculated one from the Alexandria database"}, "values": {"sites": {"Mg1": {"Vzz_1e21_V_per_m2": 1.25, "asymmetry": 0.8, "Vzz_axis": "along a", "isotope": "25Mg", "quadrupole_coupling_size_MHz": 6.02, "highest_NQR_line_MHz": 1.65}, "Mg2": {"Vzz_1e21_V_per_m2": 1.14, "asymmetry": 0.05, "Vzz_axis": "towards a neighbouring Rh", "isotope": "25Mg", "quadrupole_coupling_size_MHz": 5.47, "highest_NQR_line_MHz": 1.64}, "Rh1": {"Vzz_1e21_V_per_m2": 4.04, "asymmetry": 0.06}, "Rh2": {"Vzz_1e21_V_per_m2": -1.38, "asymmetry": 0.41}, "Rh3": {"Vzz_1e21_V_per_m2": -3.57, "asymmetry": 0.21}}}, "ground_state": {"method": "r²SCAN", "program": "dft", "energy_above_hull_meV_per_atom": 48, "magnetic_order": "none"}, "notes_on_the_results": {"notes": ["At Rh1, Rh2 and Rh3, a coarser mesh of k-points may change the gradient by up to a quarter, or by 0.04 × 10²¹ V/m² where it is small.", "Where the asymmetry is near 1, Vzz's sign and axis say little."]}, "run_times": {"this_property": ["r²SCAN single point with electric field gradients (11 atoms, 1,125 k-points): 12 s on 16 vCPUs (AMD EPYC).", "r²SCAN single point with electric field gradients (11 atoms, 480 k-points): 22 s on 4 vCPUs (AMD EPYC).", "Together these used 4.7 vCPU-minutes."]}}